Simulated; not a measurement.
{"formula": "NbMoNi6", "space_group": "Pmm2", "property": "relaxed structure and formation energy", "method": {"name": "r²SCAN", "program": "dft", "known_error": "On alloys and other crystals with few anions or none in our tests, it missed measured formation enthalpies by 0.05 eV per atom and volumes by 1.5% on average. Its competing phases and elements may have used one too. Put on one zero, their energies agreed within 0.13 meV per atom in nine of ten, but about one magnetic run in fifty ended in another state."}, "notes": ["A learned potential took the relaxation's first steps, and DFT finished it. No distortion of lower symmetry was looked for, except any that an order of spins or orbitals brings, so the crystal may be unstable against one.", "The hull is built from a list of measured and predicted phases of these elements, in the same method. Most of those were relaxed by a learned potential and then loosely by DFT, which in a few left the potential's cell as it was.", "In our tests the cohesive energies of 22 transition metals missed by 0.4 eV per atom on average, and a compound carries its elements' errors in proportion.", "The states at the Fermi level are averaged over about 0.1 eV.", "A label such as Ni1 counts that element's sites, in the structure's order.", "The formation energy is relative to bcc Nb, bcc Mo and ferromagnetic fcc Ni.", "Our list of phases has no other structure of this formula, so none was compared.", "The relaxed crystal is itself among the listed phases, one from the Materials Project."], "values": {"formation_energy_eV_per_atom": -0.171, "energy_above_hull_meV_per_atom": 0, "cohesive_energy_eV_per_atom": 5.17, "band_gap_eV": 0.0, "states_at_fermi_level_per_eV_per_atom": 0.67, "unenhanced_sommerfeld_coefficient_mJ_per_K2_per_mol_of_atoms": 1.58, "density_g_per_cm3": 9.53, "volume_Å3_per_atom": 11.78, "magnetic_order": "none", "dimensions_of_bonding": 3, "is_polar": true, "nearest_neighbours_Å": {"Ni–Ni": 2.45, "Mo–Ni": 2.51, "Nb–Ni": 2.51}, "neighbours": {"Nb": "12 Ni at 2.51 to 2.60 Å [anticuboctahedron]", "Mo": "12 Ni at 2.51 to 2.58 Å [anticuboctahedron]", "Ni1": "2 Nb at 2.51 Å, 8 Ni (2 at 2.52, 4 at 2.56 and 2 at 2.57 Å) and 2 Mo at 2.54 Å [anticuboctahedron]", "Ni2": "8 Ni (2 at 2.48, 4 at 2.57 and 2 at 2.66 Å), 2 Mo at 2.51 Å and 2 Nb at 2.58 Å [anticuboctahedron]", "Ni3": "8 Ni at 2.45 to 2.57 Å, 2 Nb at 2.54 and 2.60 Å and 2 Mo at 2.58 Å [anticuboctahedron]", "Ni4": "8 Ni at 2.46 to 2.66 Å, 2 Mo at 2.52 and 2.57 Å and 2 Nb at 2.60 Å [anticuboctahedron]"}, "shortest_distances_of_other_pairs_Å": {"Nb–Mo": 3.55}, "lowest_mixture_of_other_formulas": [{"formula": "MoNi3", "space_group": "Pmmn", "share_of_atoms": 0.5, "formation_energy_eV_per_atom": -0.054, "structure_is_from": "the Materials Project"}, {"formula": "NbNi3", "space_group": "Pmmn", "share_of_atoms": 0.5, "formation_energy_eV_per_atom": -0.281, "structure_is_from": "the Materials Project"}], "energy_above_that_mixture_meV_per_atom": -3}, "structure": {"cell": {"a": 4.212, "b": 5.018, "c": 4.46}, "sites": [["Nb", "1a", 0, 0, 0], ["Mo", "1d", 0.5, 0.5, 0.3044], ["Ni", "1b", 0, 0.5, 0.9856], ["Ni", "1c", 0.5, 0, 0.3333], ["Ni", "2g", 0, 0.2555, 0.4926], ["Ni", "2h", 0.5, 0.2546, 0.8105]], "relaxed_in": "r²SCAN", "before_relaxation": {"source": "a calculated one from the Materials Project", "space_group": "Pmm2", "cell": {"a": 4.214, "b": 5.029, "c": 4.469}, "sites": [["Nb", "1a", 0, 0, 0], ["Mo", "1d", 0.5, 0.5, 0.304], ["Ni", "1b", 0, 0.5, 0.9855], ["Ni", "1c", 0.5, 0, 0.3349], ["Ni", "2g", 0, 0.2563, 0.4933], ["Ni", "2h", 0.5, 0.255, 0.81]]}}, "notes_on_the_results": {"notes": ["No lower state came from starting with parallel or opposed spins."]}, "run_times": {"relaxation_and_ground_state": ["r²SCAN single point, 7 runs (8 atoms): from 10 s (360 k-points, light settings) to 27 s (336 k-points, spin-polarised, light settings) on 4 vCPUs, summing to 2.1 min.", "r²SCAN single point, 5 runs (spin-polarised, light settings): from 6 s (8 atoms, 336 k-points) to 14 s (16 atoms, 180 k-points) on 16 vCPUs (AMD EPYC), summing to 60 s.", "r²SCAN relaxation (8 atoms, 420 k-points, 5 steps): 27 s on 4 vCPUs (Intel Xeon Platinum 8488C).", "r²SCAN relaxation (8 atoms, 896 k-points, 4 steps): 11 s on 16 vCPUs (AMD EPYC).", "r²SCAN single point with band energies (8 atoms, 490 k-points, bands at 380 k-points): 69 s on 4 vCPUs (Intel Xeon 6975P-C).", "Together these used 34 vCPU-minutes."]}}